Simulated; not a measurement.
{"formula": "C7H5FO3", "space_group": "P2_1/c", "property": "effective masses", "method": {"name": "r²SCAN+rVV10 without spin–orbit coupling or phonons, as the bare bands' conductivity masses, averaged over each edge's carriers at 300 K", "program": "The DFT code and BoltzTraP2 26.3.1"}, "notes": ["A carrier's mass is the harmonic mean over directions.", "The distance to the next band is the least at one k-point, among the states within 0.1 eV of the edge.", "A density-of-states mass gives the effective density of states at 300 K, and can lie under the conductivity mass where a band isn't parabolic.", "Coordinates of k are in the reciprocal axes of the conventional cell.", "The remaining notes are on the crystal's structure and ground state.", "In a crystal of molecules, the gap in r²SCAN+rVV10 was typically 35 to 45% narrower than by G₀W₀ in our tests."], "structure": {"cell": {"a": 5.207, "b": 5.088, "c": 22.699, "beta": 101.76}, "sites": [["C", "4e", 0.0645, 0.2315, 0.062], ["C", "4e", 0.0768, 0.0262, 0.1074], ["C", "4e", 0.0809, 0.6256, 0.1928], ["C", "4e", 0.1338, 0.1514, 0.3539], ["C", "4e", 0.1384, 0.1498, 0.8965], ["C", "4e", 0.2886, -0.0114, 0.1558], ["C", "4e", 0.2956, 0.7054, 0.6983], ["H", "4e", 0.0823, 0.4723, 0.2261], ["H", "4e", 0.2287, -0.0153, 0.5317], ["H", "4e", 0.3018, 0.0222, 0.3588], ["H", "4e", 0.3222, -0.0277, 0.9642], ["H", "4e", 0.4651, 0.7228, 0.7345], ["O", "4e", 0.1367, 0.7411, 0.9782], ["O", "4e", 0.2697, 0.1173, 0.5648], ["O", "4e", 0.3506, 0.1311, 0.9406], ["F", "4e", 0.4962, 0.1505, 0.1626]], "relaxed_in": "r²SCAN+rVV10", "starting_structure": "a measured one from the Crystallography Open Database"}, "values": {"electron_mass_mₑ": 3.2, "electron_masses_by_direction_mₑ": {"at 5° from c": 2.4, "along b": 2.9, "at 5° from the normal to the bc plane": 5.6}, "electron_density_of_states_mass_mₑ": 2.8, "effective_density_of_conduction_states_at_300_K_per_cm3": 1.2e+20, "conduction_bottom_at": "zone-boundary point k = (0.5, 0, 0)", "distance_to_the_next_conduction_band_eV": 0.0, "hole_mass_mₑ": 7.7, "hole_masses_by_direction_mₑ": {"at 4° from the normal to the bc plane": 3.6, "along b": 12, "at 4° from c": 38}, "hole_density_of_states_mass_mₑ": 7.3, "effective_density_of_valence_states_at_300_K_per_cm3": 5e+20, "valence_top_at": "zone-boundary point k = (0.5, 0, 0)", "distance_to_the_next_valence_band_eV": 0.0}, "ground_state": {"method": "r²SCAN+rVV10", "program": "dft", "energy_above_hull_meV_per_atom": 215, "magnetic_order": "none"}, "notes_on_the_results": {"notes": ["The remaining notes are on the crystal's structure and ground state.", "Its volume ends 6% smaller than in the measured structure from which it began. The calculation leaves out thermal and zero-point expansion."], "on_the_method": {"known_error": "We have no test on crystals of molecules or on bands as narrow as its electrons' and holes', whose masses depend strongly on the functional, and whose real carriers often hop as small polarons."}}, "run_times": {"this_property": ["r²SCAN+rVV10 single point with band energies, 6 runs (64 atoms, 25 k-points): from 15 s (bands at 1 k-point) to 1.8 min (bands at 320 k-points) on 16 vCPUs (Intel Xeon), summing to 5.3 min.", "BoltzTraP2, band interpolation and Boltzmann transport (64 atoms, 8 bands, 280 irreducible k-points): 4 s on 4 vCPUs (AMD EPYC).", "Together these used 85 vCPU-minutes."]}}